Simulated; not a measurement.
{"about": "The threshold displacement energy is the least kinetic energy that one atom of a crystal has to be given for a defect to be left behind. It decides which ions and electrons damage the crystal in plasma etching, ion implantation and electron microscopy, and it depends strongly on the direction of the kick. This record gathers one atom's thresholds in all the directions that were calculated, each of which has a record of its own. Simulators of implantation and radiation damage take the mean over directions. The damage may be among any of the crystal's elements, and not only the struck one.", "case": "Ge, bonded to 4 Ge, in Ge (diamond structure)", "method": "Born–Oppenheimer molecular dynamics in r²SCAN, in VASP (plane waves to 300 eV, the PAW files Ge, one mean-value k-point, no spin, and Gaussian smearing of 0.1 eV), in a cell of 144 atoms at the lattice constants of r²SCAN. One atom of the relaxed crystal is given the kick, and our own velocity Verlet integrator moves the atoms on VASP's forces. Friction on the half of the atoms that lie farthest from the kick stands in for the rest of the crystal. A trajectory ends once every atom is back on a site of its own element, though not necessarily its first one, or once the damage has stopped changing. What is left is then relaxed, and counts as damage if an atom is still out of place and the cell lies over 0.5 eV above the perfect one. The kick is raised in strides of 20%, or more while no atom gets far, and the first stride that leaves damage is halved. Where an atom first went over 1.8 bonds and came back, at under two thirds of the threshold, the kicks 9.5% on either side are tried too.", "limits": "The nuclei are classical and start at rest, with no thermal or zero-point motion, which would blur the threshold. The electrons stay in their lowest state without spin, so excited states and doping play no part. The cell as a whole is neutral, though a vacancy and an interstitial in it can take opposite charges. Damage counts as lasting if it's still there at the end, however small the barrier to its healing, so much of it may not survive at room temperature. A stronger kick doesn't always leave more damage, and a narrow window of damage can be missed between the kicks that were tried, or below them.", "tests_of_the_method": "The cell's size, the friction and the rules for ending a trajectory were tested without DFT, on 180 thresholds in eight classical models of Si, diamond, SiC, GaN, CdTe, quartz and MgO, against longer runs in cells of about 4,000 atoms with no friction, and with the damage relaxed in both. Of the thresholds for any damage, 60% were the same and 86% within 20%, but 8% differed by over a factor of 1.5, and those for a vacancy and an interstitial did about as well. In the same models a search in steps of 9.5% found a lower window of damage in a tenth of the cases, a median 30% lower. The PAW files' errors at short range are from two free atoms' energy in r²SCAN, in VASP at 400 eV, less that with all electrons, in PySCF. Of 24 relaxed vacancy–interstitial pairs that were drawn at random (in Al2O3, AlN, GaAs, Ge, MgO, Si3N4, SiC, SiGe, SiO2), and run for 0.5 ps at about 250 K, 24 lasted. ", "lab_check": "In tetrahedral semiconductors this method passed its check against measurements. It sets r²SCAN's least threshold for a vacancy and an interstitial, over 10 to 16 directions, against one study's least threshold for each atom, as measured by irradiation with electrons: Si in Si, 10.4 against 12.9 eV (−19%, Loferski and Rappaport, Phys. Rev. 111, 432 (1958)); Ge in Ge, 9.52 against 14.5 eV (−34%, Loferski and Rappaport, Phys. Rev. 111, 432 (1958)); C in diamond, 31.1 against 35 eV (−11%, Phys. Rev. B 14, 3690 (1976)); C in SiC (3C), 18 against 21 eV (−14%, Limoge, C. R. Physique 9, 370 (2008)); As in GaAs, 10.4 against 10 eV (+4%, Barry et al., IEEE Trans. Nucl. Sci. 37, 1726 (1990)); P in InP, 10.4 against 8 eV (+30%, Massarani and Bourgoin, Phys. Rev. B 34, 2470 (1986)); Ga in GaN, 23.7 against 19 eV (+25%, IEEE Trans. Nucl. Sci. (2002)). The median error is 19%, against a pass mark of 25%. Of the 13 pairs whose measured values differ by a factor of 1.5 or more, 11 are in the right order, against a mark of 80%, and the error in their log ratios is 32% of those ratios' size, against a mark of 50%. Our rule for an empty site was changed after InP's first results had been seen. That is 7 of the 14 atoms that were planned, and the rest were left out for their cost and their little use in chips. Indium in InP wasn't among them, as its two measurements disagree (3 to 4 eV, and 6.7), but our 10.4 eV is at least 55% over both, and with 6.7 the pairs' order would just miss its mark. Our damage may be among any element and has to last only a picosecond or less, whereas a measurement is put down to one element, and sees only defects that last far longer.", "crystal_in_r²SCAN": {"name": "Ge (diamond structure)", "axes_in_which_directions_are_indexed_Å": {"a": [5.679, 0.0, 0.0], "b": [0.0, 5.679, 0.0], "c": [0.0, 0.0, 5.679]}, "volume_per_atom_Å³": 22.89, "masses_Da": {"Ge": 72.63}, "shortest_distance_between_the_supercell's_images_Å": 16.6, "the_struck_atom's_bonds_Å": {"Ge": [2.46, 2.46, 2.46, 2.46]}, "the_struck_atom's_Bader_charge": 0.0, "mean_Bader_charges": {"Ge": 0.0}}, "threshold_in_r²SCAN_for_any_lasting_damage": {"least_found": {"eV": 9.52, "direction": "about 3° off [−1 −1 −1], 69° from pointing at a bonded neighbour"}, "mean_over_random_directions": {"eV": 23.3, "standard_error_eV": 5.5, "standard_error_as_percent": 23, "directions": 6}}, "threshold_in_r²SCAN_for_a_vacancy_and_an_interstitial": {"least_found": {"eV": 9.52, "direction": "about 3° off [−1 −1 −1], 69° from pointing at a bonded neighbour"}, "mean_over_random_directions": {"eV": 23.3, "standard_error_eV": 5.5, "standard_error_as_percent": 23, "directions": 6}}, "by_direction_in_r²SCAN": [{"direction": "about 3° off [1 0 0], 52° from pointing at a bonded neighbour", "unit_vector": [0.999, 0.048, 0.021], "for_any_lasting_damage_eV": 16.4, "for_a_vacancy_and_an_interstitial_eV": 16.4}, {"direction": "about 3° off [1 1 1], 3° from pointing at a bonded neighbour", "unit_vector": [0.619, 0.559, 0.552], "for_any_lasting_damage_eV": 11.4, "for_a_vacancy_and_an_interstitial_eV": 11.4}, {"direction": "about 3° off [−1 −1 −1], 69° from pointing at a bonded neighbour", "unit_vector": [-0.619, -0.555, -0.556], "for_any_lasting_damage_eV": 9.52, "for_a_vacancy_and_an_interstitial_eV": 9.52}, {"direction": "about 3° off [1 1 0], 37° from pointing at a bonded neighbour", "unit_vector": [0.737, 0.675, -0.028], "for_any_lasting_damage_eV": 31.1, "for_a_vacancy_and_an_interstitial_eV": 31.1}, {"direction": "random direction 1, along [0.69 1 −0.38], 54° from pointing at a bonded neighbour", "unit_vector": [0.543, 0.784, -0.302], "for_any_lasting_damage_eV": 26.0, "for_a_vacancy_and_an_interstitial_eV": 26.0, "doubts": ["Some of these results are doubtful; see the notes after them."], "notes_on_the_results": {"doubts": ["At 27.1 eV the interstitial went so far that it ends nearer a periodic image of its vacancy than the vacancy itself."]}}, {"direction": "random direction 2, along [−1 0.19 0], 47° from pointing at a bonded neighbour", "unit_vector": [-0.982, 0.189, 0.0], "for_any_lasting_damage_eV": 19.7, "for_a_vacancy_and_an_interstitial_eV": 19.7}, {"direction": "random direction 3, along [−1 −0.48 0.9], 16° from pointing at a bonded neighbour", "unit_vector": [-0.701, -0.335, 0.629], "for_any_lasting_damage_eV": 12.5, "for_a_vacancy_and_an_interstitial_eV": 12.5}, {"direction": "random direction 4, along [−1 −0.52 −0.09], 43° from pointing at a bonded neighbour", "unit_vector": [-0.884, -0.462, -0.078], "for_any_lasting_damage_eV": 16.4, "for_a_vacancy_and_an_interstitial_eV": 16.4}, {"direction": "random direction 5, along [−1 −0.32 −0.49], 54° from pointing at a bonded neighbour", "unit_vector": [-0.863, -0.278, -0.423], "for_any_lasting_damage_eV": 16.4, "for_a_vacancy_and_an_interstitial_eV": 16.4, "note": "In this direction the damage was watched three times as long as in others, since that of one kick had healed, or seemed to change, after the usual time."}, {"direction": "random direction 6, along [−0.04 −0.73 1], 35° from pointing at a bonded neighbour", "unit_vector": [-0.028, -0.59, 0.807], "for_any_lasting_damage_eV": 49.1, "for_a_vacancy_and_an_interstitial_eV": 49.1}], "structures": {"about": "Lengths are in Å, positions are Cartesian, and atoms are counted from 0.", "primitive_cell": {"symbols": ["Ge", "Ge"], "cell": [[0.0, 2.8393, 2.8393], [2.8393, 0.0, 2.8393], [2.8393, 2.8393, 0.0]], "positions": [[4.259, 4.259, 4.259], [5.6786, 5.6786, 5.6786]]}, "struck_atom_of_the_primitive_cell": 0, "supercell_in_primitive_vectors": [[-5, 2, 2], [-2, 5, -1], [-1, -2, -2]], "struck_atom_of_the_supercell": {"number": 0, "starts_at": [12.777, -18.455, -4.259]}}, "run_times": ["a leg of a r²SCAN trajectory in VASP, 148 runs (144 atoms): 279 to 3,759 s each on 32 vCPUs (AMD EPYC, Intel Xeon).", "r²SCAN relaxation after a trajectory, in VASP, 15 runs (144 atoms): 319 to 1,945 s each on 32 vCPUs (AMD EPYC, Intel Xeon)."]}